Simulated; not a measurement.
{"formula": "TaNb2Te6", "space_group": "Cm", "property": "one free layer's structure and bands, and the energy to peel it off the crystal", "method": {"name": "r²SCAN+rVV10", "program": "dft", "known_error": "In our tests its exfoliation energies lay within the wide scatter of measurements for three crystals and 35% under the one measurement for a fourth, and of gapless layers only graphene has been compared, whose work function it put 0.3 eV too low."}, "notes": ["The layer is polar, so its work functions are for its lower face and then its upper one, by the heights in its structure.", "The layer's values leave out spin–orbit coupling.", "The shortest contact between the crystal's layers is Te–Te.", "The layer was relaxed with about 14 Å of vacuum between its images, keeping its symmetry, and wasn't tested for distortions or unstable vibrations. Its cell is converged to about 0.3% by its stress, with any steps made between relaxations in fixed cells.", "The space group and the ground state are the bulk crystal's, as are the sizes of the errors in the later notes, though their warnings about the method hold for the layer too."], "caution": "The crystal's structure or ground state is in some doubt; see the notes after the results.", "structure": {"free_layer": {"layer_group_in_its_standard_setting": "cm11", "cell": {"a": 3.617, "b": 9.786, "gamma": 100.65}, "columns": ["element", "x", "y", "height_Å"], "atoms": [["Ta", 0.998, 0.996, -0.046], ["Nb", 0.644, 0.2881, -0.017], ["Nb", 0.2862, 0.5725, 0.025], ["Te", 0.1943, 0.3886, -1.99], ["Te", 0.5344, 0.0688, -1.99], ["Te", 0.8663, 0.7326, -1.532], ["Te", 0.4192, 0.8383, 1.48], ["Te", 0.0911, 0.1823, 1.937], ["Te", 0.7509, 0.5018, 1.99]], "relaxed_in": "r²SCAN+rVV10"}, "bulk_crystal": {"cell": {"a": 14.776, "b": 3.679, "c": 9.458, "beta": 110.84}, "sites": [["Ta", "2a", 0, 0, 0], ["Nb", "2a", 0.2773, 0, 0.5802], ["Nb", "2a", 0.6398, 0, 0.2922], ["Te", "2a", 0.2874, 0, 0.3037], ["Te", "2a", 0.3441, 0, 0.9108], ["Te", "2a", 0.6334, 0, 0.9838], ["Te", "2a", 0.6435, 0, 0.5974], ["Te", "2a", 0.9349, 0, 0.6715], ["Te", "2a", 0.9907, 0, 0.2764]], "relaxed_in": "r²SCAN+rVV10", "starting_structure": "a guess, made by putting other elements into another crystal's structure, and relaxing or resizing it with learned potentials"}}, "values": {"exfoliation_energy_meV_per_Å2": 27.9, "exfoliation_energy_meV_per_atom": 111, "layer_band_gap_eV": 0.0, "layer_states_at_fermi_level_per_eV_per_atom": 0.53, "layer_work_function_eV": [5.04, 5.02], "layer_step_in_vacuum_level_eV": 0.02, "layer_magnetic_order": "none", "layer_thickness_between_outermost_nuclei_Å": 3.98, "layer_strain_when_freed_percent": {"least": -1.7, "greatest": -1.0}, "layer_spacing_in_the_crystal_Å": 6.72, "shortest_contact_between_layers_Å": 3.61}, "ground_state": {"method": "r²SCAN+rVV10", "program": "dft", "energy_above_hull_meV_per_atom": 0, "magnetic_order": "none"}, "notes_on_the_results": {"notes": ["The remaining notes are on the crystal's structure and ground state.", "Learned potentials relaxed some other structures of this formula and put them higher, and DFT didn't calculate them, so one may still be lower."]}, "run_times": {"this_property": ["r²SCAN+rVV10 single point, 15 runs (9 atoms): from 18 s (90 k-points, cell with vacuum) to 97 s (900 k-points) on 16 vCPUs, summing to 13 min.", "r²SCAN+rVV10 relaxation in a fixed cell, 5 runs (9 atoms, 90 k-points, cell with vacuum): from 35 s to 54 s (both of those: 7 steps) on 16 vCPUs (Intel Xeon), summing to 3.6 min.", "r²SCAN+rVV10 single point with band energies (9 atoms, 90 k-points, bands at 123 k-points, cell with vacuum): 47 s on 16 vCPUs (Intel Xeon).", "Together these used 4.6 vCPU-hours."]}}